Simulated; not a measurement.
{"material": "amorphous SiO₂/largely crystalline HfO₂ with an oxide layer of 75% La and 25% Zr", "family": "dipole layers between amorphous silica and largely crystalline hafnia", "design": {"dopant": "La", "codopant": "Zr", "share": 25}, "added_cations_1e14_per_cm2": {"La": 5.44, "Zr": 1.81}, "method": "Learned potentials made this structure. NEP89 quenched the two films, and PET-MAD relaxed them, and then, with every mass set to 25 u, melted the middle of the stack at 5000 K, held it at 3200 K for 4.5 ps, cooled it to 1400 K in 9 ps and then to 100 K, and relaxed it. r²SCAN at 500 eV (PAW, Γ point, dipole correction) then relaxed it for up to 12 steps, towards 0.12 eV/Å. Atoms tagged 0 stayed where the potentials put them, and those tagged 2 moved as one body. The undoped stacks' and crystalline oxides' values were calculated beforehand in the DFT code, with the same PAW files. A threshold shift is the vacuum step of a blank, which is the same stack with a layer of HfO₂, less this stack's.", "check_against_measurements": "This method missed its check: for six elements, differences between mean shifts were 0.32 V off, where 0.25 was allowed and predicting no change gives 0.44. That supports a large change's direction, and not its size. The other quantities are unchecked. No measured shift was compared for Zr.", "limits": "There is no silicon channel, gate metal or fixed charge, and the layer was put at the interface by hand. The potentials have no explicit long-range electrostatics. PET-MAD's energies favour large dipoles more than r²SCAN's do, so it probably exaggerates differences between layers. The slab's free faces can set its gap. The melt's height is fixed by an assumed volume for each oxide, which the added thickness mostly repeats.", "note": "This is one small glass. Its step scatters from glass to glass by 0.6 to 1.2 V, depending on the layer, so only the mean of many is a prediction. A state's shares are as the DFT code divides it among the atoms, and another division would give other shares.", "zero_of_the_shifts": "The blank only adds HfO₂ to HfO₂, which should shift nothing, yet its vacuum step lies 0.26 ± 0.05 V from that of the stack with no layer, for an unknown cause. So the zero of these shifts is unsure by about that much, and those from the blank were mostly more negative than the measured ones.", "threshold_shift_of_all_cells_V": {"mean": -0.582, "standard_error": 0.071, "cells": 128, "mean_from_the_stack_with_no_layer": -0.317}, "r2SCAN": {"vacuum_step_hafnia_less_silica_eV": -0.711, "slab_gap_eV": 3.946, "highest_filled_state_shares": {"Si": 0.0, "O": 0.94, "Hf": 0.04, "La": 0.01, "Zr": 0.01}, "lowest_empty_state_shares": {"Si": 0.0, "O": 0.42, "Hf": 0.55, "La": 0.02, "Zr": 0.02}, "threshold_shift_V": -0.763, "largest_force_left_eV_per_angstrom": 0.157, "dopants": {"La": {"effective_coordination_number": 6.06, "oxygen_bond_angstrom": 2.488, "share_of_its_oxygens_on_Si": 0.24, "share_of_its_oxygens_on_Hf": 0.85}, "Zr": {"effective_coordination_number": 5.04, "oxygen_bond_angstrom": 2.077, "share_of_its_oxygens_on_Si": 0.09, "share_of_its_oxygens_on_Hf": 0.82}}, "Si_O_Si_bridges": 43, "oxygens_on_one_Si": 10, "O_O_bonds": 0}, "structure_from_the_learned_potentials": {"cell_angstrom": [10.5, 10.5, 29.0], "elements": "Si Si O O O O O Si O O Si O O O Si O O O Si O O Si Si O O O O Si O O O O Si O Si O Si O Si O O O O O Si O Si Si Si O O Si Si O O O O O O Si O O O O O Si O Si Si O Si O O O O Hf O Hf Hf Hf O O O O O O Hf Hf Hf O O O Hf Hf Hf O O O O O Hf O O O O Hf Hf O O Hf O Hf O O O Hf Hf O O O Hf Hf O O Hf O Hf Hf O Hf O Hf O O O O O O O O O O O O La O O O O O Zr O O La O O La O Zr La O La O La O", "tags": "000111010100000011001001000110110001111011011111100000000101101100010110222122122112112112122112112122221111222212121212121111222122111111112222111111111111111111111", "positions_angstrom": [[7.484, 8.54, 5.998], [7.099, 0.85, 5.986], [1.597, 6.34, 5.655], [5.446, 0.83, 11.858], [3.22, 3.469, 12.7], [8.82, 9.949, 11.786], [4.735, 9.194, 8.664], [2.227, 7.194, 11.028], [6.748, 2.186, 5.12], [0.829, 10.222, 11.054], [2.865, 2.581, 6.122], [6.34, 3.605, 7.23], [8.898, 7.745, 6.044], [1.711, 3.65, 5.686], [1.023, 4.974, 6.297], [5.766, 0.5, 6.886], [1.249, 6.285, 10.172], [5.377, 4.681, 11.946], [5.43, 6.338, 5.761], [4.28, 2.982, 5.482], [6.607, 2.704, 10.577], [6.027, 9.98, 8.136], [9.657, 0.68, 7.816], [9.782, 1.818, 11.028], [5.428, 6.012, 7.376], [2.886, 7.628, 7.612], [1.308, 4.886, 7.899], [3.788, 4.509, 11.582], [0.124, 6.701, 16.123], [9.919, 5.189, 6.105], [6.532, 0.358, 9.408], [8.46, 7.204, 11.956], [6.574, 5.019, 8.013], [10.076, 2.051, 8.611], [5.82, 3.424, 5.689], [1.648, 2.564, 10.027], [5.706, 1.358, 10.4], [6.985, 0.614, 14.477], [8.378, 5.881, 12.952], [6.456, 7.503, 5.331], [4.215, 1.59, 9.764], [10.129, 4.39, 9.76], [7.07, 8.876, 7.546], [1.419, 7.802, 12.273], [6.672, 4.248, 11.022], [6.542, 5.03, 9.61], [2.901, 2.286, 13.867], [8.026, 8.665, 12.511], [9.839, 0.158, 10.697], [3.097, 2.569, 7.722], [2.08, 8.963, 5.526], [1.762, 10.338, 6.356], [2.645, 7.499, 6.007], [8.332, 1.097, 7.006], [2.472, 10.2, 7.8], [7.482, 9.965, 5.186], [10.321, 6.966, 8.056], [2.77, 8.407, 10.062], [4.007, 6.961, 5.318], [0.415, 5.658, 8.997], [0.725, 9.345, 14.263], [2.395, 1.121, 5.602], [9.465, 10.232, 9.148], [3.64, 4.079, 10.029], [0.201, 0.15, 6.686], [9.241, 6.435, 6.934], [7.943, 5.784, 7.626], [0.041, 2.798, 9.92], [3.154, 8.936, 8.534], [9.854, 5.733, 13.613], [3.111, 2.686, 9.333], [5.884, 4.93, 5.033], [5.684, 4.383, 21.95], [5.686, 7.883, 21.944], [8.212, 0.89, 22.144], [5.197, 3.918, 17.018], [8.209, 7.888, 22.141], [4.428, 0.883, 23.528], [8.692, 0.871, 19.919], [9.677, 4.385, 23.539], [2.958, 7.88, 22.134], [9.842, 2.474, 15.623], [8.992, 4.865, 19.18], [0.437, 0.896, 21.946], [7.328, 6.029, 14.19], [6.044, 9.981, 16.87], [4.429, 4.381, 23.533], [5.39, 10.263, 13.479], [1.874, 9.856, 12.721], [5.718, 2.635, 23.907], [4.548, 5.321, 15.781], [0.433, 4.383, 21.956], [9.678, 7.886, 23.528], [7.053, 4.506, 19.731], [0.993, 2.668, 16.569], [3.278, 2.629, 23.962], [3.178, 8.211, 18.005], [7.416, 2.574, 20.437], [0.469, 9.638, 23.89], [1.468, 0.942, 17.421], [1.846, 9.634, 22.423], [0.436, 7.882, 21.946], [2.962, 0.886, 22.137], [3.279, 9.631, 23.948], [5.092, 9.674, 19.519], [5.406, 1.194, 19.448], [3.516, 4.489, 19.92], [8.626, 10.4, 16.307], [8.528, 6.141, 23.961], [9.681, 0.887, 23.531], [5.688, 0.893, 21.948], [1.842, 2.633, 22.436], [6.586, 5.018, 17.894], [5.717, 9.634, 23.895], [1.968, 2.848, 20.304], [7.094, 6.136, 22.433], [0.274, 4.147, 19.689], [8.209, 4.386, 22.153], [5.191, 3.349, 19.473], [3.279, 6.136, 23.959], [3.802, 8.278, 19.902], [7.096, 9.638, 22.431], [10.204, 2.187, 19.417], [5.117, 1.8, 17.278], [0.568, 7.265, 14.284], [3.323, 4.285, 17.954], [4.426, 7.88, 23.523], [1.841, 6.13, 22.435], [8.53, 9.637, 23.959], [7.01, 1.286, 16.459], [0.468, 6.138, 23.907], [7.094, 2.637, 22.438], [7.333, 1.135, 18.485], [7.186, 6.325, 20.405], [7.629, 9.674, 20.372], [2.176, 9.53, 20.346], [2.362, 3.077, 15.198], [10.127, 10.065, 19.409], [0.648, 4.276, 17.666], [2.424, 6.821, 14.711], [8.53, 2.636, 23.967], [5.717, 6.135, 23.9], [0.47, 2.633, 23.91], [2.958, 4.382, 22.15], [8.582, 5.248, 16.371], [1.701, 1.315, 13.326], [3.302, 6.094, 11.7], [6.457, 8.849, 12.404], [4.101, 1.282, 14.344], [5.566, 8.566, 14.907], [7.392, 8.8, 15.926], [4.258, 6.286, 19.944], [1.673, 5.611, 20.072], [4.803, 6.696, 13.958], [7.945, 4.657, 11.924], [8.006, 7.443, 17.237], [9.484, 0.585, 14.29], [6.942, 3.258, 16.063], [1.437, 0.802, 19.494], [3.775, 10.274, 16.929], [3.681, 9.233, 13.053], [8.788, 7.927, 19.598], [3.457, 1.024, 19.05], [2.359, 6.187, 16.948], [8.559, 8.73, 14.074]]}, "structure_after_r2SCAN": {"cell_angstrom": [10.5, 10.5, 29.0], "elements": "Si Si O O O O O Si O O Si O O O Si O O O Si O O Si Si O O O O Si O O O O Si O Si O Si O Si O O O O O Si O Si Si Si O O Si Si O O O O O O Si O O O O O Si O Si Si O Si O O O O Hf O Hf Hf Hf O O O O O O Hf Hf Hf O O O Hf Hf Hf O O O O O Hf O O O O Hf Hf O O Hf O Hf O O O Hf Hf O O O Hf Hf O O Hf O Hf Hf O Hf O Hf O O O O O O O O O O O O La O O O O O Zr O O La O O La O Zr La O La O La O", "tags": "000111010100000011001001000110110001111011011111100000000101101100010110222122122112112112122112112122221111222212121212121111222122111111112222111111111111111111111", "positions_angstrom": [[7.484, 8.54, 5.998], [7.099, 0.85, 5.986], [1.597, 6.34, 5.655], [5.567, 1.036, 11.807], [3.178, 3.657, 12.655], [8.838, 10.093, 11.732], [4.735, 9.194, 8.664], [2.227, 7.247, 11.002], [6.748, 2.186, 5.12], [0.864, 10.292, 10.872], [2.865, 2.581, 6.122], [6.34, 3.605, 7.23], [8.898, 7.745, 6.044], [1.711, 3.65, 5.686], [1.023, 4.974, 6.297], [5.766, 0.5, 6.886], [1.28, 6.298, 10.156], [5.41, 4.711, 11.897], [5.43, 6.338, 5.761], [4.28, 2.982, 5.482], [6.772, 2.806, 10.486], [6.027, 9.98, 8.136], [9.657, 0.68, 7.816], [9.816, 1.872, 11.019], [5.428, 6.012, 7.376], [2.886, 7.628, 7.612], [1.308, 4.886, 7.899], [3.824, 4.635, 11.544], [0.214, 7.226, 16.092], [9.919, 5.189, 6.105], [6.55, 0.396, 9.375], [8.488, 7.398, 11.875], [6.574, 5.019, 8.013], [10.076, 2.051, 8.611], [5.82, 3.424, 5.689], [1.677, 2.611, 9.995], [5.812, 1.493, 10.329], [7.131, 0.96, 14.36], [8.356, 6.108, 12.912], [6.456, 7.503, 5.331], [4.306, 1.74, 9.74], [10.137, 4.414, 9.749], [7.07, 8.876, 7.546], [1.411, 7.931, 12.187], [6.736, 4.339, 11.012], [6.544, 5.116, 9.602], [2.804, 2.464, 13.766], [8.082, 8.837, 12.511], [9.856, 0.224, 10.626], [3.097, 2.569, 7.722], [2.08, 8.963, 5.526], [1.762, 10.338, 6.356], [2.645, 7.499, 6.007], [8.332, 1.097, 7.006], [2.472, 10.2, 7.8], [7.482, 9.965, 5.186], [10.321, 6.966, 8.056], [2.773, 8.463, 10.055], [4.007, 6.961, 5.318], [0.424, 5.674, 8.995], [0.843, 9.643, 14.068], [2.395, 1.121, 5.602], [9.416, 10.234, 9.118], [3.625, 4.204, 9.987], [0.201, 0.15, 6.686], [9.241, 6.435, 6.934], [7.943, 5.784, 7.626], [0.07, 2.831, 9.899], [3.154, 8.936, 8.534], [9.784, 5.998, 13.704], [3.144, 2.78, 9.324], [5.884, 4.93, 5.033], [6.012, 5.152, 21.734], [6.014, 8.652, 21.727], [8.54, 1.659, 21.928], [5.443, 4.452, 16.752], [8.537, 8.657, 21.925], [4.756, 1.652, 23.311], [9.052, 1.632, 19.74], [10.005, 5.154, 23.323], [3.286, 8.649, 21.918], [9.597, 2.71, 15.729], [9.234, 5.48, 18.881], [0.765, 1.665, 21.73], [7.238, 6.41, 14.042], [6.483, 10.62, 16.906], [4.757, 5.15, 23.316], [5.448, 10.623, 13.496], [1.999, 9.989, 12.499], [6.045, 3.404, 23.691], [4.638, 5.75, 15.518], [0.761, 5.152, 21.74], [10.006, 8.655, 23.312], [7.288, 5.219, 19.537], [0.826, 2.95, 16.6], [3.606, 3.398, 23.746], [3.412, 8.732, 17.848], [7.889, 3.369, 20.236], [0.797, 10.407, 23.674], [1.801, 1.348, 17.299], [2.174, 10.403, 22.207], [0.763, 8.651, 21.729], [3.29, 1.655, 21.92], [3.607, 10.4, 23.732], [5.275, 10.279, 19.226], [5.784, 1.792, 19.206], [3.823, 5.071, 19.712], [8.935, 10.733, 16.066], [8.856, 6.91, 23.744], [10.009, 1.656, 23.314], [6.016, 1.662, 21.732], [2.17, 3.402, 22.22], [6.746, 5.61, 17.689], [6.045, 10.403, 23.678], [2.212, 3.563, 20.11], [7.422, 6.905, 22.216], [0.553, 4.829, 19.371], [8.537, 5.156, 21.937], [5.512, 3.908, 19.416], [3.607, 6.905, 23.742], [4.064, 8.861, 19.712], [7.424, 10.407, 22.215], [10.61, 2.822, 18.876], [5.492, 2.376, 17.106], [0.571, 7.601, 14.222], [3.647, 4.833, 17.782], [4.754, 8.65, 23.306], [2.169, 6.9, 22.219], [8.858, 10.406, 23.743], [7.477, 1.908, 16.253], [0.796, 6.907, 23.69], [7.421, 3.406, 22.222], [7.803, 1.952, 18.238], [7.532, 7.051, 20.178], [7.787, 10.567, 20.118], [2.512, 10.218, 20.139], [2.026, 3.154, 15.012], [10.39, 10.73, 19.316], [0.883, 4.798, 17.343], [2.45, 7.2, 14.572], [8.858, 3.405, 23.75], [6.045, 6.904, 23.683], [0.797, 3.402, 23.693], [3.286, 5.151, 21.934], [8.759, 5.764, 16.256], [1.769, 1.447, 13.025], [3.367, 6.229, 11.654], [6.506, 9.04, 12.558], [4.063, 1.551, 14.306], [5.471, 9.145, 15.05], [7.497, 9.311, 15.831], [4.557, 6.874, 19.825], [1.949, 6.252, 19.615], [4.86, 7.207, 13.796], [7.981, 4.824, 11.924], [8.147, 7.995, 17.13], [9.679, 0.855, 14.043], [7.155, 3.864, 15.771], [1.851, 1.469, 19.322], [4.135, 10.762, 16.823], [3.825, 9.468, 12.871], [8.972, 8.734, 19.273], [3.809, 1.779, 18.938], [2.53, 6.687, 16.832], [8.736, 8.94, 14.014]]}, "run_times": ["melt and quench of 2 cells with the learned potential PET-MAD, 64 runs (165 atoms): 2,070 to 5,464 s each on 4 vCPUs (AMD EPYC, Intel Xeon).", "r²SCAN relaxation, 128 runs (165 atoms): 116 to 907 s each on 16 vCPUs (AMD EPYC, Intel Xeon).", "HSE06 single point, 4 runs (165 atoms): 551 to 879 s each on 16 vCPUs (AMD EPYC, Intel Xeon)."]}